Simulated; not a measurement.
{"formula": "Ta6Nb3Mo", "space_group": "P2_1/m", "property": "relaxed structure and formation energy", "method": {"name": "r²SCAN", "program": "dft", "known_error": "On alloys and other crystals with few anions or none in our tests, it missed measured formation enthalpies by 0.05 eV per atom and volumes by 1.5% on average. Its competing phases and elements may have used any of our builds. Put on one zero, their energies agreed within 0.13 meV per atom in nine of ten, but about one magnetic run in fifty ended in another state."}, "notes": ["A learned potential took the relaxation's first steps, and DFT finished it. No distortion of lower symmetry was looked for, except any that an order of spins or orbitals brings, so the crystal may be unstable against one.", "The values with spin–orbit coupling rest on a further run, with no atom moved. All the others leave it out.", "The hull is built from a list of measured and predicted phases of these elements, in the same method. Most of those were relaxed by a learned potential and then loosely by DFT, which in a few left the potential's cell as it was.", "In our tests the cohesive energies of 22 transition metals missed by 0.4 eV per atom on average, and a compound carries its elements' errors in proportion.", "The states at the Fermi level are averaged over about 0.1 eV.", "A label such as Ta1 counts that element's sites, in the structure's order.", "The formation energy is relative to bcc Ta, bcc Nb and bcc Mo.", "Our list of phases has no other structure of this formula, so none was compared."], "values": {"formation_energy_eV_per_atom": -0.035, "energy_above_hull_meV_per_atom": 18, "cohesive_energy_eV_per_atom": 7.3, "band_gap_eV": 0.0, "states_at_fermi_level_per_eV_per_atom": 1.15, "unenhanced_sommerfeld_coefficient_mJ_per_K2_per_mol_of_atoms": 2.7, "density_g_per_cm3": 13.65, "volume_Å3_per_atom": 17.77, "magnetic_order": "none", "formation_energy_with_spin_orbit_eV_per_atom": -0.037, "band_gap_with_spin_orbit_eV": 0.0, "states_at_fermi_level_with_spin_orbit_per_eV_per_atom": 1.16, "dimensions_of_bonding": 3, "is_polar": false, "nearest_neighbours_Å": {"Ta–Mo": 2.76, "Ta–Nb": 2.82, "Ta–Ta": 2.83}, "neighbours": {"Ta1": "1 Mo at 2.76 Å, 4 Nb (1 at 2.82, 2 at 2.85 and 1 at 2.86 Å) and 9 Ta (3 at 2.83 to 2.89 and 6 at 3.25 to 3.40 Å)", "Ta2": "8 Ta at 2.83 to 2.89 Å, 4 Nb (3 at 3.25 and 1 at 3.26 Å) and 2 Mo at 3.30 Å", "Ta3 and Ta6": "3 Mo at 2.77 to 2.82 Å, 4 Nb at 2.84 to 2.92 Å and 7 Ta at 2.87 to 3.37 Å", "Ta4": "7 Nb at 2.82 to 2.88 Å and 7 Ta (1 at 2.83 and 6 at 3.27 to 3.36 Å)", "Ta5": "1 Mo at 2.78 Å, 5 Nb (3 at 2.83, 1 at 2.88 and 1 at 2.89 Å) and 8 Ta (2 at 2.84 and 6 at 3.25 to 3.37 Å)", "Nb1": "8 Ta at 2.82 to 2.90 Å, 5 Nb (2 at 3.28 and 3 at 3.31 Å) and 1 Mo at 3.32 Å", "Nb2": "9 Ta at 2.83 to 3.25 Å, 4 Nb at 3.28 Å and 1 Mo at 3.34 Å", "Nb3": "11 Ta at 2.85 to 3.26 Å and 3 Nb at 3.31 Å", "Mo": "10 Ta (8 at 2.76 to 2.82 and 2 at 3.30 Å), 2 Mo at 3.30 Å and 2 Nb at 3.32 and 3.34 Å"}, "lowest_mixture_of_other_formulas": [{"formula": "Ta2Nb3", "space_group": "C2/m", "share_of_atoms": 0.5, "formation_energy_eV_per_atom": -0.005, "structure_is_by_analogy": true}, {"formula": "Ta5Mo2", "space_group": "C2/m", "share_of_atoms": 0.35, "formation_energy_eV_per_atom": -0.141, "structure_is_from": "Alexandria"}, {"formula": "Ta", "space_group": "P-42_1m", "share_of_atoms": 0.15, "formation_energy_eV_per_atom": -0.01, "lies_below_the_elements_reference": true, "structure_is_from": "the Materials Project"}], "energy_above_that_mixture_meV_per_atom": 18}, "structure": {"cell": {"a": 8.069, "b": 4.649, "c": 9.84, "beta": 105.7}, "sites": [["Ta", "2e", 0.0502, 0.25, 0.3918], ["Ta", "2e", 0.1509, 0.25, 0.6973], ["Ta", "2e", 0.2411, 0.25, 0.0011], ["Ta", "2e", 0.4503, 0.25, 0.599], ["Ta", "2e", 0.655, 0.25, 0.1964], ["Ta", "2e", 0.8556, 0.25, 0.8078], ["Nb", "2e", 0.353, 0.25, 0.3009], ["Nb", "2e", 0.5441, 0.25, 0.8977], ["Nb", "2e", 0.7551, 0.25, 0.4999], ["Mo", "2e", 0.9488, 0.25, 0.1007]], "relaxed_in": "r²SCAN", "before_relaxation": {"source": "a calculated one from the Alexandria database", "space_group": "P2_1/m", "cell": {"a": 8.11, "b": 4.659, "c": 9.878, "beta": 105.6}, "sites": [["Ta", "2e", 0.0501, 0.25, 0.3931], ["Ta", "2e", 0.1505, 0.25, 0.6978], ["Ta", "2e", 0.2418, 0.25, 0.0007], ["Ta", "2e", 0.4496, 0.25, 0.5991], ["Ta", "2e", 0.6549, 0.25, 0.1964], ["Ta", "2e", 0.8552, 0.25, 0.8073], ["Nb", "2e", 0.3527, 0.25, 0.3007], ["Nb", "2e", 0.5452, 0.25, 0.8979], ["Nb", "2e", 0.7541, 0.25, 0.4998], ["Mo", "2e", 0.9492, 0.25, 0.1006]]}}, "notes_on_the_results": {"notes": ["The relaxed crystal is itself among the listed phases, one from Alexandria.", "No lower state came from starting with parallel or opposed spins."]}, "run_times": {"relaxation_and_ground_state": ["The learned potential PET-MAD, first guess at the structure, which DFT may not use (20 atoms): 16 s on 4 vCPUs (AMD EPYC).", "r²SCAN single point (20 atoms, 32 k-points, spin-polarised): 37 s on 4 vCPUs (AMD EPYC).", "r²SCAN single point, 20 runs (20 atoms): from 10 s (96 k-points, light settings) to 55 s (96 k-points, spin-polarised, light settings) on 16 vCPUs, summing to 7.5 min.", "r²SCAN relaxation, 2 runs (20 atoms): 21 s (120 k-points, 6 steps) and 37 s (240 k-points, 4 steps) on 16 vCPUs (AMD EPYC).", "r²SCAN single point with band energies (20 atoms, 140 k-points, bands at 193 k-points): 28 s on 16 vCPUs (AMD EPYC).", "r²SCAN single point with density of states (20 atoms, 48 k-points, 384-point k-mesh for the density of states): 17 s on 16 vCPUs (AMD EPYC).", "r²SCAN+SOC single point with density of states (20 atoms, 48 k-points, 384-point k-mesh for the density of states): 81 s on 16 vCPUs (AMD EPYC).", "Together these used 2.9 vCPU-hours."]}}